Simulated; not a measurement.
{"formula": "Mg3Cu8Sn", "space_group": "R3m", "property": "electric field gradients and quadrupole couplings", "method": {"name": "r²SCAN", "program": "dft", "known_error": "In our tests on 74 crystals, 83 quadrupole couplings of various elements lay typically 10% from the measured ones, and within 25% four times in five, though small ones can be far off."}, "notes": ["The gradients are for atoms at rest. Vzz is the tensor's principal value of largest size. A coupling is the size of eQVzz/h, for the isotope's tabulated quadrupole moment Q (Stone, IAEA, INDC(NDS)-0833, 2021). A site's number counts its element's sites in the structure's order.", "Spin–orbit coupling is left out, which can move the gradients at and beside Sn. In our tests it moved some heavy elements' by next to nothing, and Bi's in Bi₂Se₃ by over half."], "caution": "Some of these results are doubtful; see the notes after them.", "values": {"sites": {"Mg1": {"Vzz_1e21_V_per_m2": null}, "Mg2": {"Vzz_1e21_V_per_m2": -0.47, "asymmetry": 0.0, "isotope": "25Mg", "quadrupole_coupling_size_MHz": 2.27, "highest_NQR_line_MHz": 0.681}, "Mg3": {"Vzz_1e21_V_per_m2": -0.11, "asymmetry": 0.0, "isotope": "25Mg", "quadrupole_coupling_size_MHz": 0.523, "highest_NQR_line_MHz": 0.157}, "Cu1": {"Vzz_1e21_V_per_m2": -6.35, "asymmetry": 0.0, "Vzz_axis": "along c", "isotope": "63Cu", "quadrupole_coupling_size_MHz": 33.8, "highest_NQR_line_MHz": 16.9}, "Cu2": {"Vzz_1e21_V_per_m2": -7.21, "asymmetry": 0.0, "Vzz_axis": "along c", "isotope": "63Cu", "quadrupole_coupling_size_MHz": 38.3, "highest_NQR_line_MHz": 19.2}, "Cu3": {"Vzz_1e21_V_per_m2": -6.1, "asymmetry": 0.13, "Vzz_axis": "at 32° to its shortest bond (to Cu)", "isotope": "63Cu", "quadrupole_coupling_size_MHz": 32.4, "highest_NQR_line_MHz": 16.3}, "Cu4": {"Vzz_1e21_V_per_m2": -6.61, "asymmetry": 0.04, "Vzz_axis": "at 39° to its shortest bond (to Cu)", "isotope": "63Cu", "quadrupole_coupling_size_MHz": 35.2, "highest_NQR_line_MHz": 17.6}, "Sn": {"Vzz_1e21_V_per_m2": 0.84, "asymmetry": 0.0}}}, "structure": {"cell": {"a": 4.922, "c": 24.273}, "sites": [["Mg", "3a", 0, 0, 0], ["Mg", "3a", 0, 0, 0.1239], ["Mg", "3a", 0, 0, 0.4978], ["Cu", "3a", 0, 0, 0.3114], ["Cu", "3a", 0, 0, 0.8111], ["Cu", "9b", 0.1662, 0.8338, 0.3954], ["Cu", "9b", 0.1668, 0.8332, 0.8934], ["Sn", "3a", 0, 0, 0.6235]], "relaxed_in": "r²SCAN", "starting_structure": "a calculated one from the Alexandria database"}, "ground_state": {"method": "r²SCAN", "program": "dft", "energy_above_hull_meV_per_atom": 10, "magnetic_order": "none"}, "notes_on_the_results": {"notes": ["In 10²¹ V/m², Vzz comes out as −0.17 (asymmetry 0.00) at Mg1. That isn't given as a value, since it changes much with the k-points.", "By Löwdin's projections, Cu1's d orbitals hold 9.80 electrons, and dxy + dx²−y² − (dxz + dyz)/2 − dz² is +0.01, with z along the axis of Vzz; Cu2's d orbitals hold 9.82 electrons, and dxy + dx²−y² − (dxz + dyz)/2 − dz² is +0.03, with z along the axis of Vzz; Cu4's d orbitals hold 9.80 electrons, and dxy + dx²−y² − (dxz + dyz)/2 − dz² is +0.01, with z along the axis of Vzz. These counts move charge from anions to cations, so they compare only between sites with like neighbours, and to about 0.03 electron. A positive imbalance makes Vzz more positive, but uneven p orbitals, which aren't counted, often outweigh it.", "At Mg2, Mg3 and Sn, a coarser mesh of k-points may change the gradient by up to a quarter, or by 0.04 × 10²¹ V/m² where it is small."]}, "run_times": {"this_property": ["r²SCAN single point with electric field gradients (12 atoms, 1,323 k-points): 29 s on 16 vCPUs (AMD EPYC).", "r²SCAN single point with electric field gradients (12 atoms, 500 k-points): 40 s on 4 vCPUs (AMD EPYC).", "r²SCAN single point (12 atoms, 500 k-points): 59 s on 4 vCPUs (AMD EPYC).", "Together these used 14 vCPU-minutes."]}}